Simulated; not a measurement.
{"series": "Hf0.25Zr0.75O2 with 2n Y on cation sites and n anion vacancies, in a cell of 32 formula units, stress-free", "what_changes": "the number n", "about": "These values are gathered from the members' own records, and the series may have further members that aren't given here. A pair of members is compared in the methods that have both. The methods disagree on it if two put it in opposite orders, each by more than any stated margin, and it's otherwise too close to tell if one is within that margin. Signs are counted likewise. A percentage is null where the mean size is within the margin. Agreement between methods doesn't show that they're right.", "quantities": [{"quantity": "the monoclinic (P2₁/c) phase's energy over the polar phase's, in meV per formula unit", "methods_and_checks": ["DFT, from structures that the learned potential PET-MAD proposed. Each semilocal functional has its own relaxations, and any other method is a single point on those of r²SCAN+rVV10. The nearest checks against measurements follow, for r²SCAN+rVV10. The tetragonal phase's energy over the monoclinic's at 0 K, against the heats of that change in hot HfO2 and ZrO2: 28% too high on 2 values (mark 30%); the change is 98% off. This missed our marks. Whether the dopants with which one lab found a high remanent polarisation (Y, La, Sr, Ba, Nd, Sm and Er) favour polar over monoclinic HfO2, at 6.25%, more than those with a low one (Al, Ga, In, Mg, Co and Ni): 42 of 42 pairs go the right way. This met our marks. The order within either group wasn't tested. Which way HfO2's phases move with more Y, Sr, Ba, Mg or Ce, against experiment: 5 of 6 go the right way. This met our marks. The wrong one is Mg's."], "members": [{"member": "n = 0 (Zr24Hf8O64)", "r²SCAN+rVV10": -36.4, "r²SCAN": -52.9, "PBEsol": -54.5, "LDA": -41.7, "HSE06": -63.9}, {"member": "n = 1 (Zr23Hf7Y2O63)", "r²SCAN+rVV10": -27.6, "r²SCAN": -45.1, "PBEsol": -45.9, "LDA": -31.5, "HSE06": -59.5}, {"member": "n = 2 (Zr21Hf7Y4O62)", "note": "Its own record lists a doubt. Of two searches for the stress-free polar phase, before any neutral vacancy was added, the less distorted cell was kept, which lay 18% of the way to another phase or variant. The other, at 44%, was 23 meV per formula unit lower in r²SCAN+rVV10.", "r²SCAN": -47.4, "PBEsol": -46.2, "LDA": -32.6, "HSE06": -59.2}]}, {"quantity": "the tetragonal (P4₂/nmc) phase's energy over the polar phase's, in meV per formula unit", "methods_and_checks": ["DFT, from structures that the learned potential PET-MAD proposed. Each semilocal functional has its own relaxations, and any other method is a single point on those of r²SCAN+rVV10. The nearest checks against measurements follow, for r²SCAN+rVV10. The tetragonal phase's energy over the monoclinic's at 0 K, against the heats of that change in hot HfO2 and ZrO2: 28% too high on 2 values (mark 30%); the change is 98% off. This missed our marks. Whether the dopants with which one lab found a high remanent polarisation (Y, La, Sr, Ba, Nd, Sm and Er) favour polar over monoclinic HfO2, at 6.25%, more than those with a low one (Al, Ga, In, Mg, Co and Ni): 42 of 42 pairs go the right way. This met our marks. The order within either group wasn't tested. Which way HfO2's phases move with more Y, Sr, Ba, Mg or Ce, against experiment: 5 of 6 go the right way. This met our marks. The wrong one is Mg's."], "members": [{"member": "n = 0 (Zr24Hf8O64)", "r²SCAN+rVV10": 40.3, "r²SCAN": 43.3, "PBEsol": 38.2, "LDA": 24.6, "HSE06": 42.8}, {"member": "n = 1 (Zr23Hf7Y2O63)", "r²SCAN+rVV10": 9.1, "r²SCAN": 15.2, "PBEsol": 8.4, "LDA": -9.7, "HSE06": 13.7}, {"member": "n = 2 (Zr21Hf7Y4O62)", "note": "Its own record lists a doubt. Of two searches for the stress-free polar phase, before any neutral vacancy was added, the less distorted cell was kept, which lay 18% of the way to another phase or variant. The other, at 44%, was 23 meV per formula unit lower in r²SCAN+rVV10.", "r²SCAN": -39.5, "PBEsol": -43.1, "LDA": -62.2, "HSE06": -40.5}]}, {"quantity": "the polar phase's gap, in eV", "methods_and_checks": ["DFT, from structures that the learned potential PET-MAD proposed. Each semilocal functional has its own relaxations, and any other method is a single point on those of r²SCAN+rVV10. The gap counts a defect's level. The nearest checks against measurements follow. The HSE06 gap, against a film of Hf0.5Zr0.5O2: 6% too high on 1 value (mark 10%). This met our marks."], "members": [{"member": "n = 0 (Zr24Hf8O64)", "r²SCAN+rVV10": 4.49, "r²SCAN": 4.48, "PBEsol": 3.95, "LDA": 3.97, "HSE06": 5.62}, {"member": "n = 1 (Zr23Hf7Y2O63)", "r²SCAN+rVV10": 3.8, "r²SCAN": 3.87, "PBEsol": 3.4, "LDA": 3.37, "HSE06": 4.91}, {"member": "n = 2 (Zr21Hf7Y4O62)", "note": "Its own record lists a doubt. Of two searches for the stress-free polar phase, before any neutral vacancy was added, the less distorted cell was kept, which lay 18% of the way to another phase or variant. The other, at 44%, was 23 meV per formula unit lower in r²SCAN+rVV10.", "r²SCAN+rVV10": 4.09, "r²SCAN": 4.12, "PBEsol": 3.6, "LDA": 3.61, "HSE06": 5.18}], "agreement": {"margin": 0.03, "all methods": {"on_each_member's_sign": {"agree": 3, "disagree": 0}, "on_each_pair's_order": {"agree": 3, "disagree": 0}}, "r²SCAN against r²SCAN+rVV10": {"on_each_member's_sign": {"agree": 3, "disagree": 0}, "on_each_pair's_order": {"agree": 3, "disagree": 0}, "mean_difference": 0.03, "mean_absolute_difference_as_percent_of_the_mean_size": 0.9, "mean_absolute_difference_in_changes_between_members_as_percent_of_their_mean_size": 11.6}, "PBEsol against r²SCAN+rVV10": {"on_each_member's_sign": {"agree": 3, "disagree": 0}, "on_each_pair's_order": {"agree": 3, "disagree": 0}, "mean_difference": -0.477, "mean_absolute_difference_as_percent_of_the_mean_size": 11.6, "mean_absolute_difference_in_changes_between_members_as_percent_of_their_mean_size": 20.3}, "LDA against r²SCAN+rVV10": {"on_each_member's_sign": {"agree": 3, "disagree": 0}, "on_each_pair's_order": {"agree": 3, "disagree": 0}, "mean_difference": -0.477, "mean_absolute_difference_as_percent_of_the_mean_size": 11.6, "mean_absolute_difference_in_changes_between_members_as_percent_of_their_mean_size": 13.0}, "HSE06 against r²SCAN+rVV10": {"on_each_member's_sign": {"agree": 3, "disagree": 0}, "on_each_pair's_order": {"agree": 3, "disagree": 0}, "mean_difference": 1.11, "mean_absolute_difference_as_percent_of_the_mean_size": 26.9, "mean_absolute_difference_in_changes_between_members_as_percent_of_their_mean_size": 5.8}}}, {"quantity": "the barrier to uniform reversal by the tetragonal structure, in meV per formula unit", "methods_and_checks": ["DFT, from structures that the learned potential PET-MAD proposed. Each semilocal functional has its own relaxations, and any other method is a single point on those of r²SCAN+rVV10. A barrier is its top over the starting state, so it leaves out the larger climb from any lower structure on the way. Barriers have no measured values. The nearest checks against measurements follow, for r²SCAN+rVV10. The steepest slope of a uniform reversal's energy against its polarisation, on the route where it's least, against the coercive fields along c of (111) HfO2 films with Ce, Y or Zr: 7.7 times as large on 5 values (mark 50%). This missed our marks. Films switch by nuclei and moving walls."], "members": [{"member": "n = 0 (Zr24Hf8O64)", "r²SCAN+rVV10": 51.6, "r²SCAN": 50.5, "PBEsol": 49.9, "LDA": 47.3, "HSE06": 49.8}, {"member": "n = 1 (Zr23Hf7Y2O63)", "r²SCAN+rVV10": 36.4, "r²SCAN": 36.6, "PBEsol": 34.9, "LDA": 31.1, "HSE06": 35.2}, {"member": "n = 2 (Zr21Hf7Y4O62)", "note": "Its own record lists a doubt. Of two searches for the stress-free polar phase, before any neutral vacancy was added, the less distorted cell was kept, which lay 18% of the way to another phase or variant. The other, at 44%, was 23 meV per formula unit lower in r²SCAN+rVV10.", "r²SCAN+rVV10": 19.9, "r²SCAN": 21.9, "PBEsol": 19.4, "LDA": 12.1, "HSE06": 21.9}], "agreement": {"margin": 2.0, "all methods": {"on_each_member's_sign": {"agree": 3, "disagree": 0}, "on_each_pair's_order": {"agree": 3, "disagree": 0}}, "r²SCAN against r²SCAN+rVV10": {"on_each_member's_sign": {"agree": 3, "disagree": 0}, "on_each_pair's_order": {"agree": 3, "disagree": 0}, "mean_difference": 0.367, "mean_absolute_difference_as_percent_of_the_mean_size": 3.1, "mean_absolute_difference_in_changes_between_members_as_percent_of_their_mean_size": 9.8}, "PBEsol against r²SCAN+rVV10": {"on_each_member's_sign": {"agree": 3, "disagree": 0}, "on_each_pair's_order": {"agree": 3, "disagree": 0}, "mean_difference": -1.23, "mean_absolute_difference_as_percent_of_the_mean_size": 3.4, "mean_absolute_difference_in_changes_between_members_as_percent_of_their_mean_size": 3.8}, "LDA against r²SCAN+rVV10": {"on_each_member's_sign": {"agree": 3, "disagree": 0}, "on_each_pair's_order": {"agree": 3, "disagree": 0}, "mean_difference": -5.8, "mean_absolute_difference_as_percent_of_the_mean_size": 16.1, "mean_absolute_difference_in_changes_between_members_as_percent_of_their_mean_size": 11.0}, "HSE06 against r²SCAN+rVV10": {"on_each_member's_sign": {"agree": 3, "disagree": 0}, "on_each_pair's_order": {"agree": 3, "disagree": 0}, "mean_difference": -0.333, "mean_absolute_difference_as_percent_of_the_mean_size": 4.6, "mean_absolute_difference_in_changes_between_members_as_percent_of_their_mean_size": 12.0}}}, {"quantity": "the barrier to uniform reversal across the cation planes, in meV per formula unit", "methods_and_checks": ["DFT, from structures that the learned potential PET-MAD proposed. Each semilocal functional has its own relaxations, and any other method is a single point on those of r²SCAN+rVV10. A barrier is its top over the starting state, so it leaves out the larger climb from any lower structure on the way. Barriers have no measured values. The nearest checks against measurements follow, for r²SCAN+rVV10. The steepest slope of a uniform reversal's energy against its polarisation, on the route where it's least, against the coercive fields along c of (111) HfO2 films with Ce, Y or Zr: 7.7 times as large on 5 values (mark 50%). This missed our marks. Films switch by nuclei and moving walls."], "members": [{"member": "n = 0 (Zr24Hf8O64)", "r²SCAN+rVV10": 138.6, "r²SCAN": 152.0, "PBEsol": 143.6, "LDA": 139.5, "HSE06": 172.6}, {"member": "n = 1 (Zr23Hf7Y2O63)", "r²SCAN+rVV10": 139.0, "r²SCAN": 150.2, "PBEsol": 141.5, "LDA": 139.5, "HSE06": 169.3}, {"member": "n = 2 (Zr21Hf7Y4O62)", "note": "No value, as the reversed state relaxed to a structure nearer to the cubic phase."}], "agreement": {"margin": 2.0, "all methods": {"on_each_member's_sign": {"agree": 2, "disagree": 0}, "on_each_pair's_order": {"agree": 0, "disagree": 0, "too_close_to_tell": 1}}, "r²SCAN against r²SCAN+rVV10": {"on_each_member's_sign": {"agree": 2, "disagree": 0}, "on_each_pair's_order": {"agree": 0, "disagree": 0, "too_close_to_tell": 1}, "mean_difference": 12.3, "mean_absolute_difference_as_percent_of_the_mean_size": 8.9, "mean_absolute_difference_in_changes_between_members_as_percent_of_their_mean_size": null}, "PBEsol against r²SCAN+rVV10": {"on_each_member's_sign": {"agree": 2, "disagree": 0}, "on_each_pair's_order": {"agree": 0, "disagree": 0, "too_close_to_tell": 1}, "mean_difference": 3.75, "mean_absolute_difference_as_percent_of_the_mean_size": 2.7, "mean_absolute_difference_in_changes_between_members_as_percent_of_their_mean_size": null}, "LDA against r²SCAN+rVV10": {"on_each_member's_sign": {"agree": 2, "disagree": 0}, "on_each_pair's_order": {"agree": 0, "disagree": 0, "too_close_to_tell": 1}, "mean_difference": 0.7, "mean_absolute_difference_as_percent_of_the_mean_size": 0.5, "mean_absolute_difference_in_changes_between_members_as_percent_of_their_mean_size": null}, "HSE06 against r²SCAN+rVV10": {"on_each_member's_sign": {"agree": 2, "disagree": 0}, "on_each_pair's_order": {"agree": 0, "disagree": 0, "too_close_to_tell": 1}, "mean_difference": 32.2, "mean_absolute_difference_as_percent_of_the_mean_size": 23.2, "mean_absolute_difference_in_changes_between_members_as_percent_of_their_mean_size": null}}}, {"quantity": "the barrier on the lowest free path found, in meV per formula unit", "methods_and_checks": ["DFT, from structures that the learned potential PET-MAD proposed. Each semilocal functional has its own relaxations, and any other method is a single point on those of r²SCAN+rVV10. A barrier is its top over the starting state, so it leaves out the larger climb from any lower structure on the way. On a free path the rows of atoms needn't reverse in step, so its barrier depends on the cell's size. The main method is r²SCAN+rVV10. The other methods have only the saddle that is highest in the main one. Barriers have no measured values. The nearest checks against measurements follow, for r²SCAN+rVV10. The steepest slope of a uniform reversal's energy against its polarisation, on the route where it's least, against the coercive fields along c of (111) HfO2 films with Ce, Y or Zr: 7.7 times as large on 5 values (mark 50%). This missed our marks. Films switch by nuclei and moving walls."], "members": [{"member": "n = 0 (Zr24Hf8O64)", "note": "Its rows are in step at its top.", "r²SCAN+rVV10": 51.1, "r²SCAN": 50.1, "PBEsol": 49.3, "LDA": 45.7, "HSE06": 49.4}, {"member": "n = 1 (Zr23Hf7Y2O63)", "r²SCAN+rVV10": 31.7, "r²SCAN": 31.8, "PBEsol": 30.3, "LDA": 26.4, "HSE06": 30.8}, {"member": "n = 2 (Zr21Hf7Y4O62)", "note": "Not every route had a reversed state to search towards. Its own record lists a doubt. Of two searches for the stress-free polar phase, before any neutral vacancy was added, the less distorted cell was kept, which lay 18% of the way to another phase or variant. The other, at 44%, was 23 meV per formula unit lower in r²SCAN+rVV10.", "r²SCAN+rVV10": 9.5, "r²SCAN": 11.5, "PBEsol": 9.8, "LDA": 4.1, "HSE06": 11.0}], "agreement": {"margin": 2.0, "all methods": {"on_each_member's_sign": {"agree": 3, "disagree": 0}, "on_each_pair's_order": {"agree": 3, "disagree": 0}}, "r²SCAN against r²SCAN+rVV10": {"on_each_member's_sign": {"agree": 3, "disagree": 0}, "on_each_pair's_order": {"agree": 3, "disagree": 0}, "mean_difference": 0.367, "mean_absolute_difference_as_percent_of_the_mean_size": 3.4, "mean_absolute_difference_in_changes_between_members_as_percent_of_their_mean_size": 7.2}, "PBEsol against r²SCAN+rVV10": {"on_each_member's_sign": {"agree": 3, "disagree": 0}, "on_each_pair's_order": {"agree": 3, "disagree": 0}, "mean_difference": -0.967, "mean_absolute_difference_as_percent_of_the_mean_size": 3.8, "mean_absolute_difference_in_changes_between_members_as_percent_of_their_mean_size": 5.0}, "LDA against r²SCAN+rVV10": {"on_each_member's_sign": {"agree": 3, "disagree": 0}, "on_each_pair's_order": {"agree": 3, "disagree": 0}, "mean_difference": -5.37, "mean_absolute_difference_as_percent_of_the_mean_size": 17.4, "mean_absolute_difference_in_changes_between_members_as_percent_of_their_mean_size": 0.2}, "HSE06 against r²SCAN+rVV10": {"on_each_member's_sign": {"agree": 3, "disagree": 0}, "on_each_pair's_order": {"agree": 3, "disagree": 0}, "mean_difference": -0.367, "mean_absolute_difference_as_percent_of_the_mean_size": 4.4, "mean_absolute_difference_in_changes_between_members_as_percent_of_their_mean_size": 7.7}}}, {"quantity": "the polarisation that reverses by the tetragonal structure, in μC/cm²", "methods_and_checks": ["DFT, from structures that the learned potential PET-MAD proposed. Each semilocal functional has its own relaxations, and any other method is a single point on those of r²SCAN+rVV10. The nearest checks against measurements follow, for r²SCAN+rVV10. The polarisation by the tetragonal route, against spontaneous ones inferred from Y-doped HfO2 films: 12% off on 3 values (mark 20%). This met our marks. That polarisation, against √3 times the remanent one of (111) HfO2 films with Ce, Y or Zr: 2.1 times as large on 5 values (mark 20%); the changes are 46% off; 2 of 2 go the right way. This missed our marks. A remanent value counts only the part of a film that is polar and switches."], "members": [{"member": "n = 0 (Zr24Hf8O64)", "r²SCAN+rVV10": 53.7, "r²SCAN": 51.8, "PBEsol": 54.4, "LDA": 56.5}, {"member": "n = 1 (Zr23Hf7Y2O63)", "r²SCAN+rVV10": 48.4, "r²SCAN": 46.7, "PBEsol": 49.1, "LDA": 50.8}, {"member": "n = 2 (Zr21Hf7Y4O62)", "note": "Its own record lists a doubt. Of two searches for the stress-free polar phase, before any neutral vacancy was added, the less distorted cell was kept, which lay 18% of the way to another phase or variant. The other, at 44%, was 23 meV per formula unit lower in r²SCAN+rVV10.", "r²SCAN+rVV10": 38.8, "r²SCAN": 38.0, "PBEsol": 39.6, "LDA": 40.0}], "agreement": {"margin": 0.3, "all methods": {"on_each_member's_sign": {"agree": 3, "disagree": 0}, "on_each_pair's_order": {"agree": 3, "disagree": 0}}, "r²SCAN against r²SCAN+rVV10": {"on_each_member's_sign": {"agree": 3, "disagree": 0}, "on_each_pair's_order": {"agree": 3, "disagree": 0}, "mean_difference": -1.47, "mean_absolute_difference_as_percent_of_the_mean_size": 3.1, "mean_absolute_difference_in_changes_between_members_as_percent_of_their_mean_size": 7.4}, "PBEsol against r²SCAN+rVV10": {"on_each_member's_sign": {"agree": 3, "disagree": 0}, "on_each_pair's_order": {"agree": 3, "disagree": 0}, "mean_difference": 0.733, "mean_absolute_difference_as_percent_of_the_mean_size": 1.6, "mean_absolute_difference_in_changes_between_members_as_percent_of_their_mean_size": 0.7}, "LDA against r²SCAN+rVV10": {"on_each_member's_sign": {"agree": 3, "disagree": 0}, "on_each_pair's_order": {"agree": 3, "disagree": 0}, "mean_difference": 2.13, "mean_absolute_difference_as_percent_of_the_mean_size": 4.5, "mean_absolute_difference_in_changes_between_members_as_percent_of_their_mean_size": 10.7}}}, {"quantity": "the polarisation that reverses across the cation planes, in μC/cm²", "methods_and_checks": ["DFT, from structures that the learned potential PET-MAD proposed. Each semilocal functional has its own relaxations, and any other method is a single point on those of r²SCAN+rVV10. The nearest checks against measurements follow, for r²SCAN+rVV10. The polarisation by the tetragonal route, against spontaneous ones inferred from Y-doped HfO2 films: 12% off on 3 values (mark 20%). This met our marks. That polarisation, against √3 times the remanent one of (111) HfO2 films with Ce, Y or Zr: 2.1 times as large on 5 values (mark 20%); the changes are 46% off; 2 of 2 go the right way. This missed our marks. A remanent value counts only the part of a film that is polar and switches."], "members": [{"member": "n = 0 (Zr24Hf8O64)", "r²SCAN+rVV10": 66.9, "r²SCAN": 68.2, "PBEsol": 66.6, "LDA": 66.4}, {"member": "n = 1 (Zr23Hf7Y2O63)", "r²SCAN+rVV10": 66.2, "r²SCAN": 67.5, "PBEsol": 66.2, "LDA": 66.3}, {"member": "n = 2 (Zr21Hf7Y4O62)", "note": "No value, as the reversed state relaxed to a structure nearer to the cubic phase."}], "agreement": {"margin": 0.3, "all methods": {"on_each_member's_sign": {"agree": 2, "disagree": 0}, "on_each_pair's_order": {"agree": 0, "disagree": 0, "too_close_to_tell": 1}}, "r²SCAN against r²SCAN+rVV10": {"on_each_member's_sign": {"agree": 2, "disagree": 0}, "on_each_pair's_order": {"agree": 1, "disagree": 0}, "mean_difference": 1.3, "mean_absolute_difference_as_percent_of_the_mean_size": 2.0, "mean_absolute_difference_in_changes_between_members_as_percent_of_their_mean_size": 0.0}, "PBEsol against r²SCAN+rVV10": {"on_each_member's_sign": {"agree": 2, "disagree": 0}, "on_each_pair's_order": {"agree": 1, "disagree": 0}, "mean_difference": -0.15, "mean_absolute_difference_as_percent_of_the_mean_size": 0.2, "mean_absolute_difference_in_changes_between_members_as_percent_of_their_mean_size": 42.9}, "LDA against r²SCAN+rVV10": {"on_each_member's_sign": {"agree": 2, "disagree": 0}, "on_each_pair's_order": {"agree": 0, "disagree": 0, "too_close_to_tell": 1}, "mean_difference": -0.2, "mean_absolute_difference_as_percent_of_the_mean_size": 0.5, "mean_absolute_difference_in_changes_between_members_as_percent_of_their_mean_size": 85.7}}}]}